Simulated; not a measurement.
{"formula": "AgCo(SO4)2", "space_group": "P-1", "property": "a calculation that gave no result", "of": {"calculation": "a slab", "settings": {"faces": 3, "most_electrons": 3000, "hybrid_electrons": 1200, "states": true, "thickness": 12, "hybrid": true}, "face": "(-3 3 1)"}, "method": {"name": "a slab, for the crystal as relaxed in r²SCAN+U (U = 2.3 eV on Co)", "program": "dft"}, "notes": ["The remaining notes are on the crystal's structure and ground state.", "The crystal's structure is within 0.1 Å of space group R-3.", "In our tests on oxides, the gap in r²SCAN with a U missed measured ones by 0.5 eV on average, and was about as often too wide as too narrow.", "r²SCAN+U can choose the wrong magnetic order, or give one to a crystal that really has none.", "With a U, an order of the d orbitals can distort a crystal far more than it really does."], "caution": "Some of these results are doubtful; see the notes after them.", "structure": {"cell": {"a": 4.674, "b": 4.717, "c": 7.769, "alpha": 90.38, "beta": 107.23, "gamma": 119.66}, "sites": [["Ag", "1a", 0, 0, 0], ["Co", "1g", 0, 0.5, 0.5], ["S", "2i", 0.4884, 0.2404, 0.7324], ["O", "2i", 0.1567, 0.2408, 0.6627], ["O", "2i", 0.2464, 0.4955, 0.3357], ["O", "2i", 0.3793, 0.6929, 0.068], ["O", "2i", 0.4261, 0.9133, 0.663]], "relaxed_in": "r²SCAN+U (U = 2.3 eV on Co)", "starting_structure": "a calculated one from the Alexandria database"}, "ground_state": {"method": "r²SCAN+U", "program": "dft", "energy_above_hull_meV_per_atom": 46, "magnetic_order": "antiferromagnetic", "kind_of_order_is_decided_in_this_method": false}, "notes_on_the_results": {"notes": ["Those differ slightly, which adds to the error of any difference between the runs, and can by itself fail a check.", "The slab of (-3 3 1) gave no values. A run needed more time or memory than it was given.", "The remaining notes are on the crystal's structure and ground state.", "The crystal's relaxation began in space group R-3 with 12 atoms in the primitive cell, and didn't keep that symmetry.", "Another structure of this formula, one built by analogy with a form of AgRhS₂O₈, in space group C2/m, lies 43 meV per atom below the crystal."]}, "run_times": {"this_calculation": ["The learned potential PET-OMat, first guess at the structure, which DFT may not use (24 atoms): 16 s on 4 vCPUs (AMD EPYC).", "The learned potential PET-OMat, screening and relaxations of candidate slabs, 6 runs: from 9 s (at most 96 atoms) to 17 min (at most 96 atoms, 12 faces) on 16 vCPUs, summing to 42 min.", "r²SCAN+U single point, 12 runs (spin-polarised): from 17 s (24 atoms, 108 k-points) to 13 min (72 atoms, 84 k-points, cell with vacuum) on 16 vCPUs, summing to 48 min.", "r²SCAN+U single point, 2 runs (spin-polarised, cell with vacuum): 14 min (72 atoms, 84 k-points) and 33 min (288 atoms, 6 k-points) on 32 vCPUs (AMD EPYC).", "r²SCAN+U relaxation in a fixed cell, 10 runs (spin-polarised): from 2.7 min (48 atoms, 15 k-points, cell with vacuum, 14 steps) to 36 min (120 atoms, 9 k-points, cell with vacuum, 13 steps) on 16 vCPUs, summing to 2.4 h.", "r²SCAN+U single point with band energies, 4 runs (spin-polarised): from 12 s (24 atoms, 72 k-points, bands at 1 k-point) to 12 min (144 atoms, 12 k-points, bands at 17 k-points, cell with vacuum) on 16 vCPUs, summing to 17 min.", "r²SCAN+U relaxation in a fixed cell, with its SCF unconverged (72 atoms, 9 k-points, spin-polarised, cell with vacuum): 12 min on 16 vCPUs (AMD EPYC).", "r²SCAN+U relaxation in a fixed cell (72 atoms, 9 k-points, spin-polarised, cell with vacuum, 24 steps): 3.8 h on 32 vCPUs (AMD EPYC).", "r²SCAN+U single point, out of memory (288 atoms, 18 k-points, spin-polarised, cell with vacuum): 15 s on 32 vCPUs (Intel Xeon).", "HSE06 single point with band energies (24 atoms, 30 k-points, bands at 4 k-points, spin-polarised): 87 s on 16 vCPUs (AMD EPYC).", "Together these used 217 vCPU-hours."]}}